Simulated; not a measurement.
{"formula": "La4NS3Cl3", "space_group": "P6_3mc", "property": "orbital make-up of the electronic states", "method": {"name": "r²SCAN, with Löwdin's projections of the states", "program": "our DFT code", "known_error": "In our tests on 61 crystals, our DFT code and VASP agreed within 0.05 eV on a centre and 1 point on a share nine times in ten, but another choice of orbitals often changes a share by 10 to 60% of itself, and typically moves a centre by 0.1 eV, or by 0.3 for an early metal's d and 0.7 for a metal's p."}, "notes": ["Our DFT code projects the states on free atoms' orbitals, made orthogonal by Löwdin's method, and our own script averages over energy, so counts and shares are approximate.", "A shell's centre is the mean energy of the middle 80% of its filled states, over all its element's atoms, and its marks are the means around their 10% and 90% points. Its count includes its share of the bonds, so a formally empty shell has one too.", "What a shell has below the lowest energy that is counted, as in the 2s bands of N, O and F, is left out, so its count can be short.", "Energies are from the valence-band top, and states are counted down to −12 eV. A shell may have gaps between its marks, so its centre is a mean and needn't be a level. Weight in a distant band can pull a mark far out, and the centre too.", "The shares of the highest filled and the lowest empty state are means over any states that are degenerate with them. Those within 0.3 eV can differ, since a flatter band nearby can outweigh that state.", "The rest of the states lies in shells that aren't named, such as most elements' outer s, or in no orbital, as between the atoms. Most metals' empty p shells aren't projected on, so their neighbours' counts and shares take in part of that weight.", "The d shell of La is wide enough to take in part of the neighbours' states, so its weight in the filled states can be too high.", "The f shell of La is empty in the free atom, so its count is mixed in from other states, and its weight in the filled states depends much on the projection.", "r²SCAN puts the empty f levels of La too low, so their share of the lowest empty states can be too high.", "The remaining notes are on the crystal's structure and ground state.", "The gap in r²SCAN is typically 20 to 30% too narrow, by our tests."], "values": {"filled_shells": {"La 5d": {"electrons_per_atom": 1.5, "centre_eV": -2.58, "lower_mark_eV": -8.8, "upper_mark_eV": -0.6}, "La 4f": {"electrons_per_atom": 0.2, "centre_eV": -1.21, "lower_mark_eV": -4.9, "upper_mark_eV": -0.2}, "N 2p": {"electrons_per_atom": 3.8, "centre_eV": -0.96, "lower_mark_eV": -2.1, "upper_mark_eV": -0.2}, "S 3p": {"electrons_per_atom": 4.7, "centre_eV": -1.26, "lower_mark_eV": -2.5, "upper_mark_eV": -0.3}, "Cl 3p": {"electrons_per_atom": 5.4, "centre_eV": -3.48, "lower_mark_eV": -4.0, "upper_mark_eV": -2.2}}, "shares_within_0.3_eV_of_the_valence_band_top_percent": {"S 3p": 47, "N 2p": 29, "La 5d": 11, "La 4f": 6, "Cl 3p": 4, "the rest": 4}, "shares_within_0.3_eV_of_the_conduction_band_bottom_percent": {"La 4f": 48, "La 5d": 44, "S 3p": 1, "Cl 3p": 1, "the rest": 5}, "shares_of_the_highest_filled_state_percent": {"S 3p": 79, "N 2p": 6, "La 4f": 5, "La 5d": 4, "Cl 3p": 3, "the rest": 4}, "shares_of_the_lowest_empty_state_percent": {"La 5d": 56, "La 4f": 34, "Cl 3p": 3, "S 3p": 1, "the rest": 6}}, "structure": {"cell": {"a": 9.456, "c": 7.032}, "sites": [["La", "2b", "1/3", "2/3", 0], ["La", "6c", 0.2011, 0.7989, 0.4583], ["N", "2b", "1/3", "2/3", 0.3443], ["S", "6c", 0.4685, 0.5315, 0.7392], ["Cl", "6c", 0.1312, 0.8688, 0.0673]], "relaxed_in": "r²SCAN", "starting_structure": "a calculated one from the Materials Project"}, "ground_state": {"method": "r²SCAN", "program": "our DFT code", "energy_above_hull_meV_per_atom": 0, "magnetic_order": "none"}, "run_times": {"this_property": ["Our DFT code, r²SCAN single point with density of states (22 atoms, 36 k-points, 392-point k-mesh for the density of states): 57 s on 16 vCPUs (AMD EPYC)."]}}